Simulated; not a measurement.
{"formula": "Ba2AmB6O12", "space_group": "R-3", "property": "magnetic ground state among collinear orders", "method": {"name": "r²SCAN", "program": "dft", "known_error": "On compounds of Ce, Yb and the actinides in our tests, it told rightly whether a magnet has a net moment or is an antiferromagnet in 29 of 41, and gave moments to 30 of 43 that have no magnetic order."}, "notes": ["The moments are spins alone, and a site's is that within a sphere whose radius is about 0.4 of its atom's shortest bond.", "The values with spin–orbit coupling rest on a further run, with no atom moved and the spins started along c. All the others leave it out.", "Nearly all the compounds of Am from which the hull is built are copies of like elements' compounds, so a missing competing phase is likelier than usual.", "A partly filled 5f shell has several states in r²SCAN, and a calculation can end in one that is up to 0.1 eV per atom above the lowest, with another gap and another ranking of the magnetic orders. In our tests against measurement, r²SCAN bound trivalent americium too weakly, by about 0.8 eV for each Am atom, and tetravalent by 0.4. So it can make americium divalent where it really isn't.", "The moments on americium are the spins alone, without the orbital moment. In trivalent americium, the usual kind, the orbital moment cancels the spin, so americium may really have no moment.", "r²SCAN puts the filled 5f levels of americium too high and the empty ones too low, so the real gap may be much wider than r²SCAN's, as it was by 1.5 to 2 eV in our tests of three dioxides.", "With spin–orbit coupling a gap in r²SCAN is usually too narrow, so it needn't be nearer the real one than the gap without."], "caution": "Some of these results are doubtful; see the notes after them.", "structure": {"cell": {"a": 7.223, "c": 18.6}, "sites": [["Ba", "6c", 0, 0, 0.2041], ["Am", "3a", 0, 0, 0], ["B", "18f", 0.0401, 0.2141, 0.5802], ["O", "18f", -0.0051, 0.7391, 0.0915], ["O", "18f", 0.0385, 0.2075, 0.4177]], "relaxed_in": "r²SCAN", "starting_structure": "a guess, made by putting other elements into another crystal's structure, with its cell estimated from like compounds, by learned potentials and a fit to DFT's volumes"}, "values": {"magnetic_order": "ferromagnetic", "kind_of_order_is_decided_in_this_method": false, "net_moment_μB_per_formula_unit": 7.0, "magnetisation_T": 0.29, "site_moments_μB": {"Am": 6.28}, "with_spin_orbit": {"sizes_of_spin_moments_μB": {"Am": 6.08}, "net_spin_moment_μB_per_formula_unit": 6.83}, "without_it_on_the_same_k_points": {"sizes_of_spin_moments_μB": {"Am": 6.28}, "net_spin_moment_μB_per_formula_unit": 7.0}}, "ground_state": {"method": "r²SCAN", "program": "dft", "energy_above_hull_meV_per_atom": 29}, "notes_on_the_results": {"notes": ["The magnetic order is undecided, since the lowest states are too close to rank with confidence. One of them has opposed spins and no net moment, and the values are for another. The spins lie 7.2 Å or more apart and hardly couple, so they would be paramagnetic at all but the lowest temperatures.", "This is the lowest state found from four collinear starts. With the full k-points, and relaxed only where that promised a gain, the best other state, in which the share of Am–Am pairs that are opposed is none at 7.22 Å and all at 7.47 Å, lies within 0.1 meV per Am of it. The gap depends on the order: in r²SCAN and on the same k-points, another state, with opposed spins and no net moment, has a gap that is 0.08 eV wider."]}}